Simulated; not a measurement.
{"formula": "Cs5V2Cl12", "space_group": "P-1", "property": "electric field gradients and quadrupole couplings", "method": {"name": "r²SCAN+U+rVV10 (U = 1 eV on V)", "program": "dft", "known_error": "In our tests on 74 crystals, none a known magnet or with a U, 83 quadrupole couplings lay typically 10% from the measured ones, but small ones can be far off, and in four salts with nearly degenerate d orbitals Fe's Mössbauer splittings were mostly 1.6 to 3 times too large."}, "notes": ["The gradients are for atoms at rest. Vzz is the tensor's principal value of largest size. A coupling is the size of eQVzz/h, for the isotope's tabulated quadrupole moment Q (Stone, IAEA, INDC(NDS)-0833, 2021). A site's number counts its element's sites in the structure's order.", "The gradients are those of the magnetic state, whose order, uneven filling of the orbitals or slight distortion can give a site a gradient or an asymmetry that the structure's symmetry forbids. Where it makes a site's atoms differ, the largest is given. An NQR line leaves out the hyperfine field of that order, which would split it.", "The remaining notes are on the crystal's structure and ground state.", "r²SCAN+U+rVV10 can choose the wrong magnetic order, or give one to a crystal that really has none."], "caution": "Some of these results are doubtful; see the notes after them.", "values": {"sites": {"Cs1": {"Vzz_1e21_V_per_m2": -11.2, "asymmetry": 0.41, "isotope": "133Cs", "quadrupole_coupling_size_MHz": 0.93, "highest_NQR_line_MHz": 0.196}, "Cs2": {"Vzz_1e21_V_per_m2": 6.0, "asymmetry": 0.4, "isotope": "133Cs", "quadrupole_coupling_size_MHz": 0.498, "highest_NQR_line_MHz": 0.105}, "Cs3": {"Vzz_1e21_V_per_m2": -5.46, "asymmetry": 0.58, "isotope": "133Cs", "quadrupole_coupling_size_MHz": 0.453, "highest_NQR_line_MHz": 0.094}, "V": {"Vzz_1e21_V_per_m2": -4.41, "asymmetry": 0.38, "isotope": "51V", "quadrupole_coupling_size_MHz": 5.54, "highest_NQR_line_MHz": 1.17}, "Cl1": {"Vzz_1e21_V_per_m2": 9.0, "asymmetry": 0.22, "Vzz_axis": "towards a neighbouring V", "isotope": "35Cl", "quadrupole_coupling_size_MHz": 17.8, "highest_NQR_line_MHz": 8.96}, "Cl2": {"Vzz_1e21_V_per_m2": 11.0, "asymmetry": 0.08, "Vzz_axis": "towards a neighbouring V", "isotope": "35Cl", "quadrupole_coupling_size_MHz": 21.8, "highest_NQR_line_MHz": 10.9}, "Cl3": {"Vzz_1e21_V_per_m2": -8.82, "asymmetry": 0.5, "Vzz_axis": "at 90° to its shortest bond (to V)", "isotope": "35Cl", "quadrupole_coupling_size_MHz": 17.4, "highest_NQR_line_MHz": 9.07}, "Cl4": {"Vzz_1e21_V_per_m2": 7.87, "asymmetry": 0.12, "Vzz_axis": "towards a neighbouring V", "isotope": "35Cl", "quadrupole_coupling_size_MHz": 15.5, "highest_NQR_line_MHz": 7.79}, "Cl5": {"Vzz_1e21_V_per_m2": 11.5, "asymmetry": 0.18, "Vzz_axis": "towards a neighbouring V", "isotope": "35Cl", "quadrupole_coupling_size_MHz": 22.6, "highest_NQR_line_MHz": 11.4}, "Cl6": {"Vzz_1e21_V_per_m2": -1.03, "asymmetry": 0.91, "Vzz_axis": "at 20° to its shortest bond (to Cs)", "isotope": "35Cl", "quadrupole_coupling_size_MHz": 2.04, "highest_NQR_line_MHz": 1.15}}}, "structure": {"cell": {"a": 7.087, "b": 8.777, "c": 12.151, "alpha": 83.83, "beta": 81.89, "gamma": 69.4}, "sites": [["Cs", "1a", 0, 0, 0], ["Cs", "2i", 0.1696, 0.1896, 0.4523], ["Cs", "2i", 0.4723, 0.4485, 0.6947], ["V", "2i", 0.1267, 0.447, 0.1289], ["Cl", "2i", 0.0523, 0.7265, 0.8107], ["Cl", "2i", 0.0251, 0.5691, 0.3043], ["Cl", "2i", 0.1825, 0.3499, 0.9411], ["Cl", "2i", 0.2947, 0.6218, 0.067], ["Cl", "2i", 0.4184, 0.2488, 0.18], ["Cl", "2i", 0.3468, 0.789, 0.5183]], "relaxed_in": "r²SCAN+U+rVV10 (U = 1 eV on V)", "starting_structure": "a calculated one from the Alexandria database"}, "ground_state": {"method": "r²SCAN+U+rVV10", "program": "dft", "energy_above_hull_meV_per_atom": 108, "magnetic_order": "ferromagnetic", "kind_of_order_is_decided_in_this_method": false}, "notes_on_the_results": {"notes": ["By Löwdin's projections, Cl1's p orbital along the axis of Vzz holds 1.71 electrons, and the two across it 1.84 each on average; Cl2's p orbital along the axis of Vzz holds 1.71 electrons, and the two across it 1.88 each on average; Cl5's p orbital along the axis of Vzz holds 1.69 electrons, and the two across it 1.87 each on average. These counts move charge from anions to cations, so they compare only between sites with like neighbours, and to about 0.03 electron. In our tests an imbalance of under 0.2 electron followed the gradient poorly.", "At Cs1, Cs2, Cs3 and V, a coarser mesh of k-points may change the gradient by up to a quarter, or by 0.04 × 10²¹ V/m² where it is small.", "Where the asymmetry is near 1, Vzz's sign and axis say little.", "The remaining notes are on the crystal's structure and ground state.", "The crystal's relaxation moved far from the starting structure.", "The magnetic order is undecided, since the lowest states are too close to rank with confidence.", "The electrons with a U may settle in several states, and this is the lowest that a search found in this cell.", "The crystal comes out as a metal with its U, which suits insulators: a U favours moments, and an order of charges or orbitals that would open a gap can be missed."]}, "run_times": {"this_property": ["r²SCAN+U+rVV10 single point with electric field gradients, 2 runs (19 atoms, spin-polarised): 3.3 min (140 k-points) and 7.5 min (315 k-points) on 16 vCPUs (Intel Xeon).", "r²SCAN+U+rVV10 single point (19 atoms, 160 k-points, spin-polarised): 2.6 min on 16 vCPUs (AMD EPYC).", "Together these used 3.6 vCPU-hours."]}}